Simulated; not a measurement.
{"material": "BaZrSe3", "space_group": "P6_3/mmc (194)", "method": "Plane-wave PAW DFT in our DFT code, on a perfect, fully ordered crystal, which may really be disordered, or stable only at another pressure or temperature. The main method, r²SCAN, relaxed it at 0 K within its space group, and searched its primitive cell for a lower electronic or magnetic state. Its Fermi surface is in r²SCAN, PBEsol, LAK (the meta-GGA of Lebeda, Aschebrock and Kümmel), HSE06 and r²SCAN with spin–orbit coupling, all from that structure and any moments, with no further search. Spin–orbit coupling is left out unless it's named. The interpolated bands were cut into sheets at a row of energies, for a thermal mean at 295 K, and Chambers's formula was summed over the electrons' semiclassical orbits on them, without magnetic breakdown. Except in any section on phonons, the scattering isn't calculated. Every state is assumed to have either the same mean free path λ or the same relaxation time, whose size then cancels from the weak-field Hall coefficient. In r²SCAN and PBEsol the sheets are the program's coarser ones, since the run with the usual ones failed. The Hall tensors for assumed scattering in r²SCAN, PBEsol, LAK and r²SCAN with spin–orbit coupling, at 295 and 0 K, and any bands' parts of them, come instead from further runs, in which our own code summed the weak-field limit of Chambers's formula over the sheets' triangles, with no orbits. Those sheets were cut at the usual accuracy.", "definitions": "The Hall tensor R is that of E = (R B) × J, and is negative for electrons. Its mean is a third of its trace. The Hall density is 1/|eR|, from that mean, and counts the carriers only for a single round pocket. ρλ is the resistivity times an equal path, and its mean is that of the mean conductivity. The Hall mobility is the size of the mean R over the mean resistivity, so in an anisotropic metal it mixes directions. It's left out where the anisotropy is extreme, or puts it above the mobility for every choice of axes. The ballistic conductance is per area of the named plane. x lies along a, y in the plane of a and b, and z at right angles to both.", "tests": "Our tests, as shares of a Hall tensor's largest component (or of 0.5e-10 m³/C, if that is more), for assumed scattering: in the main method, finer meshes and sheets moved about 4,000 metals' tensors at 0 K by a median 0.3%, about one in 100 by over 10%, and the worst by 56%. Our own sum over the triangles stands in for the orbits where the usual sheets failed, where ρλ differs over tenfold between directions, or where the tensors at 0 and 295 K lie very far apart. In PBEsol, VASP with BoltzTraP2 repeated 131 cells of up to 8 atoms within a median 2.5% for equal paths and 5% for equal times, though a tenth were over about 20% off, and the worst 73%. The finer settings moved the mean transverse magnetoresistance at 100 T nm by a median 0.3% of itself and up to 20%, where it's over 0.001%. HSE06's k-mesh is twice as coarse as the others', and neither it nor the phonons' meshes were tested.", "lab_check": "Our Hall coefficients missed their lab check, which was fixed beforehand for equal paths. In 15 nonmagnetic compounds at room temperature, two of them silicides and none an aluminide, the main method's differed from the measured ones by a median 59%, with one sign wrong, and 5 of 14 elements' signs were wrong too. For equal times the compounds' differed by 57%, with no sign wrong. With the phonons' own scattering they differed by 39%, with no sign wrong, in the 14 that gave a value. Most of the measurements are of films or were read off figures, and three doubtful ones were left out. Other studies of three of our worst misses, which we looked for only afterwards, differ from those used by up to tenfold and lie nearer to ours, so these figures may overstate our errors up to twofold.", "series": ["Crystals in P6_3/mmc with 2 Ba, 6 Se and 2 X in the primitive cell: Hall coefficients"], "doubts": ["Dispersion may matter to its structure, and was left out, so any weakly bound layers or chains may lie too far apart.", "Some of these results are doubtful; see the notes after them."], "with_the_phonons'_scattering": "Its phonons weren't calculated, so its stability is unchecked too.", "Hall_coefficient_at_295_K_for_assumed_scattering_1e-10_m3_C": {"r²SCAN": {"equal_mean_free_paths": {"field along a": -285.0, "field along c": -418.0, "mean": -329.0}, "equal_relaxation_times": {"field along a": -1630.0, "field along c": -1900.0, "mean": -1720.0}}, "PBEsol": {"equal_mean_free_paths": {"field along a": -103.0, "field along c": 210.0, "mean": 1.24}, "equal_relaxation_times": {"field along a": -111.0, "field along c": 50.9, "mean": -57.1}}, "LAK": {"equal_mean_free_paths": {"field along a": -3180.0, "field along c": -4130.0, "mean": -3490.0}, "equal_relaxation_times": {"field along a": -8390.0, "field along c": -9570.0, "mean": -8790.0}}, "r²SCAN with spin–orbit coupling": {"equal_mean_free_paths": {"field along a": -916.0, "field along c": 1040.0, "mean": -265.0}, "equal_relaxation_times": {"field along a": -2510.0, "field along c": -3.61, "mean": -1670.0}}}, "no_result": {"HSE06": "It has a gap, or at least no Fermi surface that could be resolved at 0 K."}, "its_mean_for_equal_paths": {"sign": "The methods disagree on its sign.", "range_across_methods_1e-10_m3_C": 3490.0, "as_percent_of_their_mean_size": 340.0, "equal_times_give_the_opposite_sign_in": ["PBEsol"]}, "from_that_mean": {"r²SCAN": {"sign": "as of electrons", "Hall_density_1e22_per_cm3": 0.019, "Hall_density_per_atom": 0.00549, "Hall_mobility_for_each_nm_of_path_cm2_V_s": 3.15}, "LAK": {"sign": "as of electrons", "Hall_density_1e22_per_cm3": 0.00179, "Hall_density_per_atom": 0.000518, "Hall_mobility_for_each_nm_of_path_cm2_V_s": 11.2}, "r²SCAN with spin–orbit coupling": {"sign": "as of electrons", "Hall_density_1e22_per_cm3": 0.0235, "Hall_density_per_atom": 0.00681, "Hall_mobility_for_each_nm_of_path_cm2_V_s": 1.37}}, "by_band_in_r²SCAN_for_equal_paths": {"about": "The bands near the Fermi level, upwards in energy, but for those with next to no part. Two that a screw axis sticks together on a face of the zone count as one.", "bands": [{"percent_of_the_conductivity": 0.2, "part_of_the_mean_Hall_coefficient_1e-10_m3_C": 8.56}, {"percent_of_the_conductivity": 50.1, "part_of_the_mean_Hall_coefficient_1e-10_m3_C": 386.0}, {"percent_of_the_conductivity": 49.6, "part_of_the_mean_Hall_coefficient_1e-10_m3_C": -724.0}]}, "magnetoresistance": {"about": "The rise of the resistivity in a field, in % and to no finer than 0.001, for equal paths. It depends only on the field times the path. A mean is over fields and currents along x, y and z. These values have no lab check.", "transverse_mean": {"r²SCAN": {"100 T nm": 4.8, "1000 T nm": 260.0}, "PBEsol": {"100 T nm": 6.9, "1000 T nm": 150.0}, "LAK": {"100 T nm": 6.5, "1000 T nm": 390.0}, "r²SCAN with spin–orbit coupling": {"100 T nm": 7.5, "1000 T nm": 270.0}}, "longitudinal_mean": {"r²SCAN": {"100 T nm": 0.44, "1000 T nm": 2.1}, "PBEsol": {"100 T nm": 2.5, "1000 T nm": 21.0}, "LAK": {"100 T nm": 0.23, "1000 T nm": 0.81}, "r²SCAN with spin–orbit coupling": {"100 T nm": 0.18, "1000 T nm": 1.6}}, "in_r²SCAN_at_100_T_nm": {"field along x": {"current along x": 0.63, "current along y": 3.9, "current along z": 3.9}, "field along y": {"current along x": 3.8, "current along y": 0.59, "current along z": 3.9}, "field along z": {"current along x": 6.6, "current along y": 6.6, "current along z": 0.086}}}, "Fermi_surface": {"r²SCAN": {"rho_lambda_1e-16_ohm_m2": {"along a": 889.0, "along c": 1610.0, "mean": 1050.0}, "mean_speed_1e5_m_s": 2.62, "ballistic_conductance_1e15_S_m2": {"(0001)": 0.00579, "(10-10)": 0.00795, "(11-20)": 0.00801, "(10-11)": 0.00675}}, "PBEsol": {"rho_lambda_1e-16_ohm_m2": {"along a": 306.0, "along c": 227.0, "mean": 274.0}, "mean_speed_1e5_m_s": 2.23, "ballistic_conductance_1e15_S_m2": {"(0001)": 0.0308, "(10-10)": 0.0256, "(11-20)": 0.0259, "(10-11)": 0.0282}}, "LAK": {"rho_lambda_1e-16_ohm_m2": {"along a": 2570.0, "along c": 5280.0, "mean": 3110.0}, "mean_speed_1e5_m_s": 2.88, "ballistic_conductance_1e15_S_m2": {"(0001)": 0.00179, "(10-10)": 0.00271, "(11-20)": 0.00272, "(10-11)": 0.00228}}, "r²SCAN with spin–orbit coupling": {"rho_lambda_1e-16_ohm_m2": {"along a": 1520.0, "along c": 4190.0, "mean": 1930.0}, "mean_speed_1e5_m_s": 1.92, "ballistic_conductance_1e15_S_m2": {"(0001)": 0.00239, "(10-10)": 0.00448, "(11-20)": 0.00452, "(10-11)": 0.00362}}}, "at_0_K": {"Hall_coefficient_1e-10_m3_C": {"r²SCAN": {"equal_mean_free_paths": {"field along a": 190.0, "field along c": -296.0, "mean": 27.7}, "equal_relaxation_times": {"field along a": -3110.0, "field along c": -3180.0, "mean": -3130.0}}, "PBEsol": {"equal_mean_free_paths": {"field along a": -163.0, "field along c": 87.4, "mean": -79.5}, "equal_relaxation_times": {"field along a": -140.0, "field along c": -130.0, "mean": -137.0}}, "LAK": {"equal_mean_free_paths": {"field along a": 4810.0, "field along c": -6790.0, "mean": 944.0}, "equal_relaxation_times": {"field along a": -52800.0, "field along c": -56500.0, "mean": -54100.0}}, "HSE06": "It has a gap, or at least no Fermi surface that could be resolved at 0 K.", "r²SCAN with spin–orbit coupling": {"equal_mean_free_paths": {"field along a": -1660000.0, "field along c": -230000.0, "mean": -1180000.0}, "equal_relaxation_times": {"field along a": -5010000.0, "field along c": -3770000.0, "mean": -4600000.0}}}, "largest_change_of_a_component_with_finer_meshes_and_sheets_in_r²SCAN": {"equal_mean_free_paths": {"1e-10_m3_C": 1.7, "percent_of_the_largest_component": 0.6}, "equal_relaxation_times": {"1e-10_m3_C": 8.8, "percent_of_the_largest_component": 0.3}}}, "copper_calculated_likewise": {"Hall_coefficient_at_295_K_1e-10_m3_C": {"with_the_phonons'_scattering": {"r²SCAN": -0.399, "PBEsol": -0.389, "RPBE": -0.477}, "equal_mean_free_paths": {"r²SCAN": -0.357, "PBEsol": -0.358, "LAK": -0.35, "HSE06": -0.375}, "equal_relaxation_times": {"r²SCAN": -0.452, "PBEsol": -0.453, "LAK": -0.444, "HSE06": -0.472}}, "transverse_magnetoresistance_at_100_T_nm_percent": {"r²SCAN": 0.027, "PBEsol": 0.027, "LAK": 0.027, "HSE06": 0.028}}, "structure_in_r²SCAN": {"conventional_cell": {"lengths_A": [7.2097, 7.2097, 6.4334], "angles_deg": [90.0, 90.0, 120.0]}, "primitive_vectors_A": [[7.2097, 0.0, 0.0], [-3.6049, 6.2438, 0.0], [0.0, 0.0, 6.4334]], "fractional_sites": [["Ba", 0.3333, 0.6667, 0.25], ["Ba", 0.6667, 0.3333, 0.75], ["Zr", 0.0, 0.0, 0.0], ["Zr", 0.0, 0.0, 0.5], ["Se", 0.8279, 0.6559, 0.25], ["Se", 0.3441, 0.1721, 0.25], ["Se", 0.8279, 0.1721, 0.25], ["Se", 0.1721, 0.3441, 0.75], ["Se", 0.6559, 0.8279, 0.75], ["Se", 0.1721, 0.8279, 0.75]]}, "notes_on_the_results": {"doubts": ["In r²SCAN, PBEsol, LAK and r²SCAN with spin–orbit coupling its Fermi surface is small, so a slight shift of its bands or slight doping could change these values greatly.", "It has a gap, or nearly one, in HSE06, so it may be no metal. A hybrid's coarse mesh can open a false gap."]}, "run_times": ["r²SCAN relaxation of the crystal, with a search for lower electronic states, in our DFT code (10 atoms): 122 s on 32 vCPUs (Intel Xeon).", "r²SCAN Fermi sheets at 0 K, with their orbits in a magnetic field, in our DFT code, 2 runs (10 atoms): 58 to 72 s each on 16 vCPUs (Intel Xeon).", "r²SCAN Fermi sheets at 295 K, with their orbits in a magnetic field, in our DFT code, in which at least one calculation stopped for want of memory: 112 s on 16 vCPUs (Intel Xeon).", "r²SCAN Fermi sheets at 295 K, with their orbits in a magnetic field, in our DFT code (10 atoms): 64 s on 16 vCPUs (Intel Xeon).", "PBEsol Fermi sheets at 295 K, with their orbits in a magnetic field, in our DFT code, in which at least one calculation stopped for want of memory: 43 s on 16 vCPUs (Intel Xeon).", "PBEsol Fermi sheets at 295 K, with their orbits in a magnetic field, in our DFT code (10 atoms): 65 s on 16 vCPUs (Intel Xeon).", "PBEsol Fermi sheets at 0 K, with their orbits in a magnetic field, in our DFT code (10 atoms): 25 s on 16 vCPUs (Intel Xeon).", "LAK Fermi sheets at 295 K, with their orbits in a magnetic field, in our DFT code (10 atoms): 236 s on 16 vCPUs (Intel Xeon).", "LAK Fermi sheets at 0 K, with their orbits in a magnetic field, in our DFT code (10 atoms): 43 s on 16 vCPUs (Intel Xeon).", "HSE06 Fermi sheets at 295 K, with their orbits in a magnetic field, in our DFT code (10 atoms): 101 s on 16 vCPUs (Intel Xeon).", "HSE06 Fermi sheets at 0 K, with their orbits in a magnetic field, in our DFT code (10 atoms): 131 s on 16 vCPUs (Intel Xeon).", "r²SCAN with spin–orbit coupling Fermi sheets at 295 K, with their orbits in a magnetic field, in our DFT code (10 atoms): 143 s on 16 vCPUs (Intel Xeon).", "r²SCAN with spin–orbit coupling Fermi sheets at 0 K, with their orbits in a magnetic field, in our DFT code (10 atoms): 143 s on 16 vCPUs (Intel Xeon).", "r²SCAN Fermi sheets at 295 K, for the sum over their triangles, in our DFT code, in which at least one calculation stopped for want of memory: 47 s on 16 vCPUs (Intel Xeon).", "r²SCAN Fermi sheets at 295 K, for the sum over their triangles, in our DFT code (10 atoms): 1,264 s on 32 vCPUs (Intel Xeon).", "PBEsol Fermi sheets at 295 K, for the sum over their triangles, in our DFT code (10 atoms): 174 s on 16 vCPUs (AMD EPYC).", "LAK Fermi sheets at 295 K, for the sum over their triangles, in our DFT code (10 atoms): 146 s on 16 vCPUs (AMD EPYC).", "r²SCAN with spin–orbit coupling Fermi sheets at 295 K, for the sum over their triangles, in our DFT code (10 atoms): 387 s on 16 vCPUs (Intel Xeon).", "r²SCAN Fermi sheets at 0 K, for the sum over their triangles, in our DFT code (10 atoms): 71 s on 16 vCPUs (Intel Xeon)."]}